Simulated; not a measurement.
{"formula": "SrMgP3O2N5", "space_group": "P2_1/c", "property": "spin–orbit splittings at the band edges", "method": {"name": "r²SCAN with spin–orbit coupling", "program": "dft", "known_error": "In our tests on 11 semiconductors with no atom heavier than tellurium, r²SCAN's split-off energies were typically 5% under the measured ones (in Carrier and Wei, arXiv:cond-mat/0403409), while its gaps are usually too narrow, and its spin splittings have had only one test against measurement (Sakano et al., arXiv:1205.3005)."}, "notes": ["The bands, and so the gap, were made self-consistent with spin–orbit coupling, with no atom moved.", "The crystal has an inversion, which with time reversal keeps every level twofold, so no band's spins are split.", "The remaining notes are on the crystal's structure and ground state.", "The gap in r²SCAN is typically 20 to 30% too narrow, by our tests."], "structure": {"cell": {"a": 6.942, "b": 6.622, "c": 13.954, "beta": 118.42}, "sites": [["Sr", "4e", 0.0188, 0.2457, 0.3935], ["Mg", "4e", 0.4797, 0.0065, 0.115], ["P", "4e", 0.2242, 0.2406, 0.7102], ["P", "4e", 0.2408, 0.7245, 0.9116], ["P", "4e", 0.4366, 0.5172, 0.1195], ["O", "4e", 0.2125, 0.0917, 0.1298], ["O", "4e", 0.2788, 0.55, 0.4502], ["N", "4e", 0.0142, 0.6997, 0.7992], ["N", "4e", 0.2295, 0.5822, 0.0029], ["N", "4e", 0.3243, 0.0239, 0.6971], ["N", "4e", 0.3911, 0.2046, 0.3381], ["N", "4e", 0.4478, 0.6889, 0.8898]], "relaxed_in": "r²SCAN", "starting_structure": "a calculated one from the Materials Project"}, "values": {"r²SCAN_gap_without_the_coupling_eV": 4.77, "r²SCAN_gap_with_the_coupling_eV": 4.77, "valence_top_at": "Γ", "conduction_bottom_at": "Γ", "valence_spin_splitting_meV": 0, "valence_spin_splitting_coefficient_α_eV_Å": 0, "conduction_spin_splitting_meV": 0, "conduction_spin_splitting_coefficient_α_eV_Å": 0}, "ground_state": {"method": "r²SCAN", "program": "dft", "energy_above_hull_meV_per_atom": 0, "magnetic_order": "none"}, "notes_on_the_results": {"notes": ["Without the coupling, neither edge is a threefold level that lies clear of the other bands, so no split-off energy is given."]}, "run_times": {"this_property": ["r²SCAN+SOC single point with band energies (48 atoms, 18 k-points, with a search for the band edges over many further k-points): 56 s on 16 vCPUs (AMD EPYC)."]}}